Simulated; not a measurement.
{"material": "perovskite SrHfO₃ with 1 Sc for Hf and 1 interstitial H in 8 formula units, in the lowest arrangement found, stress-free", "wanted": "its permittivity, soft modes and gap, as a capacitor's dielectric", "series": ["perovskite SrMO₃ with 1 Sc for M and 1 interstitial H in 8 formula units, in the lowest arrangement found, stress-free: M changes", "perovskite SrHfO₃ with 1 M for Hf and 1 interstitial H in 8 formula units, in the lowest arrangement found, stress-free: M changes", "perovskite SrHfO₃ with 1 Sc for Hf in 8 formula units, made neutral, in the lowest arrangement found, stress-free: what makes it neutral changes", "perovskite AHfO₃ with 1 Sc for Hf and 1 interstitial H in 8 formula units, in the lowest arrangement found, stress-free: A changes"], "method": "Plane-wave PAW DFT in VASP 6.6.1 (a patched build, r10), at 0 K and without spin, in a neutral periodic cell, Sr₈Hf₇ScHO₂₄. It has a cutoff of 600 eV, mostly the GW potentials, a correction for Pulay stress, and 8 k-points, moved a quarter of a step off Γ. The learned potential PET-MAD relaxed all 4 distinct arrangements of the added and missing atoms. It then searched for distortions from 37 shaken starts, and PBEsol relaxed its lowest 3 minima and went on from the lowest. Each functional relaxed the atoms and the lattice itself, and went on downhill wherever a vibration at Γ was unstable, alone or with a strain, whose stiffness was taken from the learned potential. So only distortions with this cell's period were tried. Force constants are by central differences: along all 120 directions in PBEsol, and along the soft and polar ones (24 in r²SCAN+rVV10 and 24 in the LDA) in the others, with PBEsol's between the rest. Optical permittivities and Born charges are by perturbation theory, which VASP doesn't have for meta-GGAs. So each permittivity that is labelled r²SCAN+rVV10 has that functional's structure and forces, but PBEsol's optical part and Born charges on that structure. For fields of 1 MV/cm, the atoms are relaxed at fixed strain under the field's forces on their zero-field Born charges, with the symmetry that the field leaves. Gaps are on a finer mesh through Γ. A hybrid's is for the r²SCAN+rVV10 structure, as PBEsol's gap there plus the hybrid's change from it on a coarse mesh. The dielectric-dependent hybrid is PBE0 with its share of exact exchange set to 1 over PBEsol's mean optical permittivity there.", "definitions": "Permittivities are relative and at fixed strain, for one domain with classical ions at 0 K, and have no part from moving walls, hopping defects or carriers. a, b and c are the conventional axes of the ideal perovskite structure, as this cell deforms them. Where it shears them, values along a, b and c are along the three perpendicular directions that lie nearest to them. A mean is a third of the trace. A numerical range is for every force constant being 0.1 eV/Å² stiffer or softer, and a permittivity is given as over a value where a direction that carries a dipole is too flat to resolve. The permittivity between two fields is the change in electric displacement over the change in field, each applied to the relaxed cell. An axis's soft mode is the lowest transverse vibration that gives at least a tenth of the ions' permittivity along it, or else the one that gives most. Where several give about a tenth, a slight change in the forces can change which that is. A negative frequency is an imaginary one. A polar distortion is one that allows a polarisation which the ions on their ideal sites wouldn't, and may be only a dopant's off-centring. Shifts are from the nearest ideal sites, less the anions' mean shift. Their polarisation has no part from the electrons, and includes that of the atoms that move around a dopant or vacancy, which isn't ferroelectricity. Space groups hold within 0.012 Å, and coordinations are Hoppe's effective ones. A cell's framework is the bonds of the cations on Hf's sites, up to 1.3 times each one's mean length. The cell counts as its phase while it keeps most of the ideal framework's bonds, gains few others, and keeps roughly its shape, so it may be tilted, distorted, or rebuilt around a dopant.", "known_errors": ["Against measurements, where the first method is judged by marks that were set beforehand. In these checks alone, a cell with any polar distortion counts as having a 1/ε of 0, since none of the measured crystals is ferroelectric.", "1/ε of zirconates, hafnates, scandates and like perovskites at room temperature, in r²SCAN+rVV10, PBEsol and the LDA: 22 values are off by a mean 10%, 13% and 11%, or with signs −2.5%, −8% and −2.3% (mark 20%). That passes.", "1/ε between undoped oxides or their axes, in r²SCAN+rVV10, PBEsol and the LDA: 20 changes are off by 23%, 24% and 26% of their mean size (mark 50%); the sign is right in 20, 20 and 20 of 20 (mark 80%). That passes. Scored again afterwards, with each polar cell's own permittivity: 20 changes are off by 24%, 26% and 26% of their mean size; the sign is right in 20, 19 and 20 of 20.", "1/ε with doping or alloying, in rutile, perovskites and MgO, where Al in rutile has only a sign, in r²SCAN+rVV10, PBEsol and the LDA: 7 changes are off by 132%, 122% and 136% of their mean size (mark 50%); the sign is right in 8, 5 and 7 of 10 (mark 80%). That misses. Scored again afterwards, with each polar cell's own permittivity: 7 changes are off by 62%, 72% and 63% of their mean size; the sign is right in 8, 6 and 7 of 10.", "The permittivity in a field has no check against measurements for such oxides.", "Undoped oxides' soft modes at room temperature, in r²SCAN+rVV10, PBEsol and the LDA: 11 values are off by a mean 17%, 27% and 15%, or with signs −14%, −27% and −9% (mark 15%). That misses.", "Undoped oxides' lattice constants at room temperature, in r²SCAN+rVV10, PBEsol and the LDA: 12 values are off by a mean 0.2%, 0.3% and 1.2%, or with signs −0.2%, −0.3% and −1.2% (mark 0.5%). That passes.", "Undoped oxides' optical permittivity, which for the first method is PBEsol's on its structure, in r²SCAN+rVV10, PBEsol and the LDA: 7 values are off by a mean 15%, 16% and 15%, or with signs 15%, 16% and 15% (mark 10%). That misses.", "Undoped oxides' gaps, mostly optical ones, in HSE06, the dielectric-dependent hybrid, r²SCAN+rVV10, PBEsol and the LDA: 18 values are off by a mean 8%, 6%, 29%, 42% and 40%, or with signs −2.6%, 3.0%, −29%, −42% and −40% (mark 10%); 11 changes are off by 38%, 20%, 38%, 48% and 43% of their mean size (mark 50%); the sign is right in 10, 11, 10, 9 and 10 of 11 (mark 80%). That passes.", "A ferroelectric cell's permittivity is that of one frozen domain. So a dopant or strain that makes it more polar can lower it here, and yet raise it at room temperature, by bringing the Curie point nearer. No such permittivity has a check against measurements.", "A finer k-mesh moved a soft mode's force constant by up to 0.1 eV/Å² in rutile, anatase and SrTiO₃, which is about 3% of a permittivity of 100, and 30% of one of 1,000. Equivalent axes can differ by as much. Four cases were repeated whole on finer meshes, which moved their gaps by under 1%.", "In the first 63 repeats in Quantum ESPRESSO, with other potentials, PBEsol's 1/ε differed by a median 3%. Soft crystals differed more: KTaO₃'s permittivity was about 330 here and 2,500 there, and BaO's 109 and 75.", "A doped cell is one arrangement, and not an average over them. So the arrangement, and the cell's shape, can decide the sign of a change, and of a trend with the share.", "The learned potential slightly favours polar forms. Of the first 135 cells that were searched again from another seed, two ended lower, by 1 and 4 meV per formula unit. "], "static_permittivity_along_a_b_c": {"r²SCAN+rVV10": [28.2, 25.8, 24.5], "PBEsol": [31.2, 27.9, 26.2], "LDA": [29.0, 26.0, 24.3]}, "mean_static_permittivity": {"r²SCAN+rVV10": 26.2, "PBEsol": 28.4, "LDA": 26.4}, "principal_static_permittivities": {"r²SCAN+rVV10": [23.2, 26.7, 28.7], "PBEsol": [25.1, 28.5, 31.8], "LDA": [23.6, 26.2, 29.6]}, "optical_permittivity_along_a_b_c": {"PBEsol on the r²SCAN+rVV10 structure": [4.35, 4.42, 4.42], "PBEsol": [4.35, 4.42, 4.43], "LDA": [4.37, 4.45, 4.45]}, "along a (the most polarisable axis in PBEsol)": {"static_permittivity's_numerical_range": {"r²SCAN+rVV10": [27.4, 29.0], "PBEsol": [30.3, 32.3], "LDA": [28.2, 29.9]}, "permittivity_between_fields_of_±1_MV_per_cm": {"r²SCAN+rVV10": 28.1, "PBEsol": 31.2, "LDA": 28.9}, "polarisation_gained_in_each_field_uC_per_cm2": {"r²SCAN+rVV10": [2.4, 2.4], "PBEsol": [2.67, 2.67], "LDA": [2.47, 2.47]}, "energy_stored_in_each_field_J_per_cm3": {"r²SCAN+rVV10": [1.21, 1.19], "PBEsol": [1.33, 1.33], "LDA": [1.23, 1.23]}}, "soft_mode_along_a_b_c_per_cm": {"r²SCAN+rVV10": [131, 243, 225], "PBEsol": [121, 234, 217], "LDA": [212, 241, 222]}, "its_share_of_the_ions'_permittivity": {"r²SCAN+rVV10": [0.1, 0.12, 0.17], "PBEsol": [0.12, 0.13, 0.2], "LDA": [0.09, 0.13, 0.2]}, "the_cell's_lowest_and_highest_optical_vibration_per_cm": {"PBEsol": [69, 3045]}, "gap_eV": {"r²SCAN+rVV10": 4.7, "PBEsol": 4.13, "LDA": 4.09, "HSE06": 5.82, "dielectric-dependent hybrid": 6.35}, "dielectric-dependent_hybrid's_share_of_exact_exchange": 0.227, "space_group": {"r²SCAN+rVV10": "P1, with a polar distortion", "PBEsol": "P1, with a polar distortion", "LDA": "P1, with a polar distortion"}, "a_b_c_A": {"r²SCAN+rVV10": [4.089, 4.084, 4.067], "PBEsol": [4.083, 4.08, 4.062], "LDA": [4.045, 4.045, 4.027]}, "angles_deg": {"r²SCAN+rVV10": [89.6, 90.3, 90.1], "PBEsol": [89.4, 90.4, 90.1], "LDA": [89.3, 90.5, 90.1]}, "volume_per_formula_unit_A3": {"r²SCAN+rVV10": 67.9, "PBEsol": 67.66, "LDA": 65.88}, "mean_polar_shift_of_Hf_along_a_b_c_A": {"r²SCAN+rVV10": [0.017, 0.003, 0.006], "PBEsol": [0.015, 0.003, 0.007], "LDA": [0.014, 0.003, 0.009]}, "polarisation_of_the_ions'_shifts_by_formal_charges_uC_per_cm2": {"r²SCAN+rVV10": 1.8, "PBEsol": 2.2, "LDA": 2.5}, "mean_angle_at_the_anions_that_join_octahedra_deg": {"r²SCAN+rVV10": 156.9, "PBEsol": 155.9, "LDA": 155.1}, "what_explains_them_in_r²SCAN+rVV10": {"by_element": {"Sr": {"mean_bond_A": 2.679, "shortest_bond_A": 2.474, "coordination": 8.1, "largest_shift_A": 0.27, "mean_PBEsol_born_charge_along_a_b_c_e": [2.48, 2.51, 2.52]}, "Hf": {"mean_bond_A": 2.079, "shortest_bond_A": 1.978, "coordination": 6.0, "largest_shift_A": 0.11, "mean_PBEsol_born_charge_along_a_b_c_e": [5.59, 5.69, 5.67]}, "Sc": {"mean_bond_A": 2.087, "shortest_bond_A": 1.995, "coordination": 5.8, "largest_shift_A": 0.16, "mean_PBEsol_born_charge_along_a_b_c_e": [3.8, 4.47, 4.35]}, "O": {"largest_shift_A": 0.53, "mean_PBEsol_born_charge_along_a_b_c_e": [-2.65, -2.69, -2.71]}, "H": {"mean_bond_A": 0.983, "shortest_bond_A": 0.983, "coordination": 1.0, "largest_shift_A": 0.5, "mean_PBEsol_born_charge_along_a_b_c_e": [0.77, 0.3, 0.81]}}, "framework's_bonds": {"ideal": 48, "lost": 0, "new": 0}, "valence_edge": {"over_the_mean_potential_at_the_oxygen_cores_eV": 121.67, "elements'_shares": {"O": 0.93}}, "conduction_edge": {"over_the_mean_potential_at_the_oxygen_cores_eV": 126.37, "elements'_shares": {"Hf": 0.79, "Sr": 0.1, "O": 0.06, "Sc": 0.05}}}, "changes": {"from": "perovskite SrHfO₃, stress-free", "1000 over the mean static permittivity": {"r²SCAN+rVV10": 1.8, "PBEsol": 1.9, "LDA": 1.8, "methods_agree_on_the_sign": "yes"}, "the permittivity between fields of ±1 MV/cm along the most polarisable axis": {"r²SCAN+rVV10": 0.0, "PBEsol": -0.2, "LDA": -0.3, "methods_agree_on_the_sign": "too close to tell"}, "the gap, in eV": {"r²SCAN+rVV10": -0.08, "PBEsol": -0.05, "LDA": -0.05, "HSE06": -0.04, "dielectric-dependent hybrid": -0.04, "methods_agree_on_the_sign": "yes"}}, "r²SCAN+rVV10_structure": {"cell_A": [[8.178, -0.004, -0.023], [-0.004, 8.167, 0.031], [-0.023, 0.031, 8.133]], "fractional_positions": {"Sr": "0.0045 0.0171 0.0125; 0.0058 0.0079 0.5182; 0.0029 0.5103 0.0171; 0.0039 0.5236 0.5070; 0.4967 0.9844 0.9895; 0.5016 0.9794 0.4735; 0.4955 0.4908 0.9775; 0.4956 0.4890 0.4898", "Hf": "0.2530 0.2504 0.2539; 0.2507 0.7496 0.2482; 0.2500 0.7526 0.7499; 0.7495 0.2506 0.2515; 0.7638 0.2535 0.7472; 0.7512 0.7493 0.2471; 0.7506 0.7519 0.7494", "Sc": "0.2327 0.2552 0.7541", "O": "0.2112 0.2818 0.0037; 0.0009 0.2104 0.2834; 0.2861 0.9999 0.2194; 0.3074 0.2200 0.5037; 0.9976 0.2828 0.6932; 0.2087 0.0003 0.7821; 0.2886 0.7200 0.0004; 0.0010 0.7747 0.2069; 0.2169 0.5006 0.2839; 0.2155 0.7822 0.4982; 0.9994 0.7078 0.7763; 0.2875 0.5034 0.7209; 0.7865 0.2818 0.9974; 0.5016 0.2911 0.2140; 0.7153 0.0002 0.2161; 0.7017 0.2185 0.5008; 0.5007 0.2200 0.7828; 0.7903 0.0024 0.7808; 0.7119 0.7181 0.9986; 0.5012 0.7238 0.2891; 0.7877 0.4999 0.2813; 0.7868 0.7833 0.4983; 0.5009 0.7957 0.7222; 0.7109 0.5007 0.7181", "H": "0.4755 0.2152 0.6647"}}, "run_times": ["a search with the learned potential PET-MAD (41 atoms): 224 s on 16 vCPUs (AMD EPYC).", "PBEsol relaxation in VASP, 4 runs (41 atoms): 359 to 760 s each on 32 vCPUs (AMD EPYC).", "PBEsol forces on displaced atoms in VASP, 15 runs (41 atoms): 1,179 to 2,419 s each on 32 vCPUs (AMD EPYC, Intel Xeon).", "r²SCAN+rVV10 relaxation in VASP (41 atoms): 1,298 s on 32 vCPUs (AMD EPYC).", "PBEsol permittivity and Born charges by perturbation theory in VASP, 2 runs (41 atoms): 1,468 to 1,682 s each on 32 vCPUs (AMD EPYC, Intel Xeon).", "r²SCAN+rVV10 forces on displaced atoms in VASP, 10 runs (41 atoms): 988 to 2,395 s each on 32 vCPUs (AMD EPYC, Intel Xeon).", "r²SCAN+rVV10 relaxation under constant forces in VASP, 2 runs (41 atoms): 1,109 to 1,169 s each on 32 vCPUs (AMD EPYC, Intel Xeon).", "r²SCAN+rVV10 levels on a fine mesh in VASP (41 atoms): 830 s on 32 vCPUs (AMD EPYC).", "PBEsol relaxation under constant forces in VASP, 2 runs (41 atoms): 332 to 362 s each on 32 vCPUs (AMD EPYC).", "PBEsol levels on a fine mesh in VASP, 2 runs (41 atoms): 460 to 673 s each on 32 vCPUs (AMD EPYC).", "LDA relaxation in VASP (41 atoms): 373 s on 32 vCPUs (Intel Xeon).", "LDA forces on displaced atoms in VASP, 6 runs (41 atoms): 152 to 1,344 s each on 32 vCPUs (AMD EPYC, Intel Xeon).", "LDA permittivity and Born charges by perturbation theory in VASP (41 atoms): 1,317 s on 32 vCPUs (AMD EPYC).", "LDA relaxation under constant forces in VASP, 2 runs (41 atoms): 229 to 266 s each on 32 vCPUs (Intel Xeon).", "LDA levels on a fine mesh in VASP (41 atoms): 590 s on 32 vCPUs (AMD EPYC).", "HSE06 single point in VASP (41 atoms): 1,920 s on 32 vCPUs (Intel Xeon).", "dielectric-dependent hybrid single point in VASP (41 atoms): 1,309 s on 32 vCPUs (AMD EPYC)."]}